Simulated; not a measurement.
{"formula": "GaAl7O12", "space_group": "R-3", "property": "point defect", "of": {"defect": "Cl on O's site", "site": ["O", "18f", 0.0025, 0.1565, 0.2523]}, "method": {"name": "HSE06 supercell at one k-point, with the atoms relaxed from where r²SCAN left them after a search in PBEsol, and corrected for its size, with r²SCAN's changes of energy in a larger supercell of 160 atoms", "program": "VASP 6.6.1, with our DFT code for the band gap and the permittivities, and pydefect 0.10.1 for the correction", "known_error": "Twenty donors' levels were 0.13 eV from measured ones on average, but the eight deeper than 0.1 eV were 0.3 off and the worst 1.2; those tests had no larger supercell and no relaxation in the hybrid."}, "notes": ["A charge more negative than −1 would be unusual for this defect, and isn't counted. Its last electrons may be trapped on the host's atoms beside it.", "Only the nearest neighbours are listed, so longer bonds may be left out. An element's sites are numbered in the order in which the structure lists them.", "The remaining notes are on the crystal's structure and ground state.", "The gap in r²SCAN is typically 20 to 30% too narrow, by our tests."], "caution": "Some of these results are doubtful; see the notes after them.", "structure": {"cell": {"a": 9.575, "c": 13.056}, "sites": [["Ga", "6c", 0, 0, 0.1435], ["Al", "6c", 0, 0, 0.3511], ["Al", "18f", 0.0017, 0.5011, 0.1475], ["Al", "18f", 0.0024, 0.5004, 0.3514], ["O", "18f", 0.0005, 0.347, 0.7513], ["O", "18f", 0.0025, 0.1565, 0.2523], ["O", "18f", 0.0138, 0.179, 0.5833], ["O", "18f", 0.0139, 0.8276, 0.0815]], "relaxed_in": "r²SCAN", "starting_structure": "an ordered model of a disordered alloy, made by putting other elements into a structure from the Materials Project or the Crystallography Open Database and relaxing it with the learned potential PET-OMat"}, "values": {"host_band_gap_eV": 7.45, "stable_charges": [1, -1], "further_charges_may_be_stable": true, "transition_levels": [{"charges": "+1/-1", "above_valence_band_eV": 6.24, "below_conduction_band_eV": 1.21}]}, "ground_state": {"method": "r²SCAN", "program": "our DFT code", "energy_above_hull_meV_per_atom": 8, "magnetic_order": "none"}, "notes_on_the_results": {"notes": ["Charges from +1 to −3 were calculated, in a supercell of 80 atoms whose images lie 9.6 Å apart. There, at one mean-value k-point, away from Γ, VASP relaxed 48 defect structures with PBEsol, and then, with r²SCAN, the best at each charge that the defect held. A relaxation stops, often at its first step in the second functional, once it is predicted to gain under 4 meV more in the first or 8 meV in the second, and that gain is counted. One that runs out of steps may have up to 50 meV left. The size correction (after Kumagai and Oba) uses a static permittivity of 9.6 to 12.0 by axis. Each of three sites of O had its own search through the charges. The numbers here are for the site O2, on which the defect costs least in r²SCAN, to within 0.05 eV, at a charge of 0. Of the four sites that O has, only three were calculated.", "VASP then relaxed the perfect cell and six of the defect's structures in HSE06, on the same lattice. The perfect cell's atoms moved by up to 0.01 Å, which gained 0.01 eV, and the defect's structures were given the same moves beforehand. The valence-band top is the perfect cell's highest level, moved by r²SCAN's step from its k-point to the true top. The gap of 7.45 eV is HSE06's by our DFT code on r²SCAN's structure, plus the 0.05 eV by which relaxing widened it at the cell's k-point.", "With r²SCAN, VASP also relaxed the states that are stable or nearly so in a larger supercell, of 160 atoms whose images lie 11.9 Å apart, and corrected them likewise. That changed their energies by +0.01 eV at +1, −0.09 eV at 0, −0.11 eV at −1, −0.08 eV at −2 and +0.07 eV at −3. HSE06 wasn't run in that cell, and its energies at those charges are given the same changes.", "As the Fermi level rises through the gap, the defect's charge seems to go from +1 to −1, then −3. (+1/−1) lies 6.24 eV above the valence-band top and 1.21 eV below the conduction-band bottom. It takes more than one electron at once (negative U), and there the charge 0 lies 0.43 eV higher. (−1/−3) isn't settled, and came out 7.36 eV above the valence-band top and 0.09 eV below the conduction-band bottom. It takes more than one electron at once (negative U), and there the charge −2 lies 0.12 eV higher.", "Counting from the valence-band top, the study from r²SCAN's energies, in HSE06's gap of 7.40 eV on r²SCAN's structure, has (+1/0) at 5.82 eV; (0/−1) unsettled at 6.75 eV. That study's energy at a charge of 0 isn't plain r²SCAN's, whose self-interaction tends to spread a carrier. The trapped electron's energy is taken from its orbital, as calculated in the same structure without that carrier.", "At a charge of +1, it has 3 Al at 2.13 to 2.25 Å and 1 Ga at 2.31 Å, where O had 3 Al at 1.85 to 1.97 Å and 1 Ga at 2.05 Å. At a charge of −1, it has 3 Al at 2.14 to 2.21 Å, where O had 3 Al at 1.85 to 1.97 Å and 1 Ga at 2.05 Å (of which 1 Ga is now 2.87 Å away), and one Ga atom has moved 1.3 Å away from the defect's site. At a charge of −3, it has 3 Al at 2.15 to 2.21 Å and 1 O at 2.58 Å, where O had 3 Al at 1.85 to 1.97 Å, 1 Ga at 2.05 Å and 1 O at 2.57 Å (of which 1 Ga is now 2.87 Å away), and 2 Ga atoms have moved 1.0 to 1.3 Å off their sites.", "The defect's own relaxation in HSE06 gained 0.02 eV at +1, 0.02 eV at 0, 0.04 eV at −1, 0.02 eV at −2 and 0.04 eV at −3. With self-interaction taken out, the study in r²SCAN traps an electron 1.58 eV from the conduction-band bottom, at a charge of 0. Methods can differ by half an eV or more on such a carrier, even on one structure.", "The following capture's numbers are only for information, and aren't settled, since one of its two states isn't counted as stable. At a charge of −1 the defect can capture a hole from the valence-band top, which frees 5.82 eV. The atoms then move, by 7.8 amu^½ Å in mass-weighted distance, and give 1.60 eV to phonons, so the emission peaks at 4.22 eV. Of that relaxation, 0.25 eV is the correction for the cell's size, mostly for the ions' polarisation beyond it. The motion and its forces are only those within the cell. By the forces that set off that motion, the phonons' mean energy is 68 meV, and so the Huang–Rhys factor is 24. That makes the band 0.77 eV wide at half its height in the cold, and 0.83 eV at 300 K. The two states' parabolas cross 2.8 eV up, which is the classical barrier to capture without light. Any error in HSE06's gap passes into these energies. This capture is at the level (0/−1), 5.82 eV above the valence-band top and 1.64 eV below the conduction-band bottom. That isn't among the levels above, since the state at a charge of 0 misses being stable by 0.43 eV where it comes nearest. In that state, with one unpaired electron and 51% of the atoms' spin on one Ga, it has 3 Al at 2.12 to 2.23 Å and 1 Ga at 2.42 Å, where O had 3 Al at 1.85 to 1.97 Å and 1 Ga at 2.05 Å.", "That near the conduction-band bottom, and at so high a charge, (−1/−3) may not lie in the gap at all, given the error of the correction for the cell's size.", "The levels on the other sites are only for information, and are from r²SCAN's energies in the first supercell, counted from HSE06's valence-band top. On O1 it costs 0.05 eV less in mid-gap, and has (+1/0) at 6.27 eV. On O3 it costs 0.12 eV more in mid-gap, and has (+1/0) at 6.29 eV; (0/−1) unsettled at 7.07 eV.", "HSE06 often makes so wide a gap too narrow, by a few tenths of an eV or, in the widest, by over 2 eV, so levels may lie further from one edge or both than is given, and one just inside the true gap may be missed."]}, "run_times": {"this_property": ["Our DFT code, r²SCAN single point (40 atoms, 32 k-points): 21 s on 4 vCPUs (AMD EPYC 7R32).", "Our DFT code, HSE06 single point with band energies (40 atoms, 3×3×3 k-mesh, bands at 4 k-points): 71 s on 16 vCPUs (AMD EPYC 9R45).", "Our DFT code, r²SCAN single point with band energies (40 atoms, 54 k-points, bands at 4 k-points): 31 s on 4 vCPUs (AMD EPYC 7R43).", "Our DFT code, r²SCAN DFPT Γ-point phonons, permittivity and Born charges with their ground state (40 atoms, 32 k-points, further k-points of its own for the field's response): 69 s on 16 vCPUs (AMD EPYC).", "pydefect, finite-size charge corrections, 73 runs: 2 to 4 s each on 4 vCPUs, summing to 2.7 min.", "Its runs, timed or not, include those on the perfect crystal, and the semilocal search for the defect's structures."]}}